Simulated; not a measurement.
{"formula": "ZrSi2", "space_group": "Cmcm", "property": "the elastic constants, and the bulk, shear and Young's moduli", "method": {"name": "small strains, starting from the crystal as relaxed in SCAN", "program": "VASP 6.6.1", "run_in": "SCAN", "as_run": ["VASP strained the relaxed crystal, in SCAN."], "in_general": "The cell is strained slightly along each independent direction, its atoms are relaxed, and the elastic constants are read from the stresses, in the ground state's own method and magnetic order. The moduli are Hill's means for a dense polycrystal at 0 K. They say how a perfect crystal gives at first, and nothing of when it yields or breaks. Our DFT code, VASP or ABINIT gives the forces and stresses, and our own scripts fit the constants to them. Outside our DFT code they also relax the atoms, and they correct VASP's stress for its cutoff."}, "notes": ["VASP strained the relaxed crystal, in SCAN."], "structure": {"cell": {"a": 3.69, "b": 14.841, "c": 3.658}, "sites": [["Zr", "4c", 0, 0.1061, 0.25], ["Si", "4c", 0, 0.4477, 0.25], ["Si", "4c", 0, 0.7496, 0.25]], "relaxed_in": "SCAN", "starting_structure": "a measured one from the Crystallography Open Database"}, "values": {"bulk_modulus_in_GPa": 131, "shear_modulus_in_GPa": 100, "Young's_modulus_in_GPa": 240}, "notes_on_the_results": {"notes": ["Elastic constants in GPa (atoms relaxed under strains of about 2%, x along a and y in the plane of a and b): C₁₁ = 249, C₁₂ = 77.6, C₁₃ = 88.0, C₂₂ = 190, C₂₃ = 68.9, C₃₃ = 297, C₄₄ = 109, C₅₅ = 126, C₆₆ = 113.", "A polycrystal, by Hill's mean: bulk modulus 131 GPa, shear modulus 100 GPa, Young's modulus 240 GPa, Poisson's ratio 0.20."]}, "run_times": {"this_calculation": ["The learned potential PET-OMat, finite-difference Hessian to precondition DFT's relaxation, 6 runs (6 atoms): 8 to 13 s each on 4 vCPUs (AMD EPYC), summing to 62 s.", "VASP, SCAN relaxation in a fixed cell for the elastic constants, 6 runs (6 atoms, 6,156 k-points): from 27 min (3 steps) to 54 min (5 steps) on 32 vCPUs, summing to 3.9 h.", "Together these used 123 vCPU-hours."]}}